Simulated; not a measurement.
{"formula": "CaLaY2", "space_group": "R3m", "property": "Bader charges", "method": {"name": "r²SCAN, with Bader's analysis of the density", "program": "our DFT code", "known_error": "In our tests on over 100 crystals, our DFT code's and VASP's mean charges of an element differed by 0.01 e in the median, and by about 0.3 e at most, in perchlorates, where our DFT code's match a calculation with all the electrons."}, "notes": ["Sites are numbered by element in the order of the structure's list, and are given only where an element's atoms differ by 0.05 e or more.", "A Bader charge is not an oxidation state: in a salt it's usually smaller, and in an alloy it also counts how the atoms share the space.", "Our own script averages the atoms' charges, and gives any maximum of the density on a bond between two like atoms of a non-metal or metalloid to those atoms.", "The remaining notes are on the crystal's structure and ground state.", "r²SCAN can give a metal moments that are too large, or that the real one lacks, and can choose the wrong order."], "caution": "Some of these results are doubtful; see the notes after them.", "values": {"mean_charges_e": null}, "structure": {"cell": {"a": 3.722, "c": 36.829}, "sites": [["Ca", "3a", 0, 0, 0], ["La", "3a", 0, 0, 0.1661], ["Y", "3a", 0, 0, 0.5795], ["Y", "3a", 0, 0, 0.7528]], "relaxed_in": "r²SCAN", "starting_structure": "a calculated one from the Alexandria database"}, "ground_state": {"method": "r²SCAN", "program": "our DFT code", "energy_above_hull_meV_per_atom": 57, "magnetic_order": "ferrimagnetic"}, "notes_on_the_results": {"notes": ["A run for this analysis departs from the ground state's: a moment differs by 0.26 μB. So one of the two isn't converged, or they are in different states. For that reason its figures, which follow, don't count as the crystal's values.", "Bader charges, in e, as each element's mean: Ca +0.96, La +0.01 and Y −0.43.", "The density has maxima away from the nuclei, whose 0.11 electrons per formula unit belong to no atom.", "Where an element's atoms differ, their charges by site are: Y1 −0.40 and Y2 −0.47.", "The atoms' regions have mean volumes, in Å³, of: Ca 22.2, La 36.2 and Y 43.8."]}, "run_times": {"this_property": ["Our DFT code, r²SCAN single point with Bader charges (4 atoms, 1,568 k-points, spin-polarised): 3.7 min on 16 vCPUs (AMD EPYC)."]}}